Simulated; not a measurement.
{"reaction": "[Ti(H₃SiO₄)(OH)₅]²⁻ + H₄SiO₄ ⇌ [TiO(H₃SiO₄)₂(OH)₂]²⁻ + 2 H₂O", "what": "Exchange of hydroxide, oxide or water for H₄SiO₄, to give Ti(IV) with 2 × silicate, at a net charge of −2", "ligand": {"name": "silicate", "as_a_neutral_molecule": "H₄SiO₄", "SMILES_without_its_movable_protons,_and_with_its_donors_numbered": "[O-:1][Si]([O-:2])([O-:3])[O-:4]"}, "about": "An equilibrium in water at 25 °C and infinite dilution, of the sort that decides what wet etches, cleans and polishes dissolve and keep in solution. A complex here has one central atom, and is given in its lowest form found, with whatever number of bound waters that has. Ions and ligands are crossed to fill series, so many of these species would really precipitate, polymerise or react further, or form too slowly to be seen, and none of that is considered.", "series": ["Exchange of hydroxide, oxide or water for H₄SiO₄, to give M(IV) with 2 × silicate, at a net charge of −2", "Exchange of hydroxide, oxide or water for L, with a charge of 0, to give Ti(IV) with 2 × L, at a net charge of −2", "Exchange of hydroxide, oxide or water for H₄SiO₄, to give Ti(IV) with n × silicate, at a net charge of −2", "Exchange of hydroxide, oxide or water for H₄SiO₄, to give Ti(IV) with 2 × silicate, at a net charge of q"], "method": {"solvent": "There are two models of the water, both inside a continuum. The fuller one gives each solute 12 explicit outer waters, beyond any that are bound to its centre. The other has no outer waters. The continuum has no hydrogen bonds, and hydrates small or highly charged ions too weakly, so without outer waters a reaction that neutralises charge is often too favourable by many powers of ten.", "structures": "The learned potential OrbMol-v2, with a cheap continuum and corrections from DFT, searched the number of bound waters, the donors, the protons' places, the shape and the conformation. The lowest forms were then relaxed in B3LYP-D4 by PySCF, in C-PCM water with SMD's radii, with def2-SVP on H to F, def2-TZVP on heavier atoms (less the main groups' f functions), and diffuse functions on N, chalcogens and halogens. They were ranked by their free energy in ωB97M-V, the main method, less 8 kJ/mol for each bound water, which is our estimate of its gain from outer waters. The lowest was given outer waters, as were any close second and any likely form with one or two more bound waters, which may last only among outer ones. The lowest of those was then taken, by that method and the potential's vibrations, or by DFT's own where those were in doubt. It's used in every method. The model with no outer waters uses the form from which that cluster was begun, which needn't be its own lowest. Except under its clusters, a species is described below as it is with no outer waters.", "outer_waters": "The learned potential searched about 250 arrangements of the outer waters on that form, and B3LYP-D4 relaxed the whole of the likeliest cluster in which the solute keeps its protons and ligands. Its vibrations are from one-sided differences of DFT's forces, less the potential's estimate of their anharmonic error. A solute X has the chemical potential of X(H₂O)₁₂, less that of (H₂O)₁₂ at a twelfth of the liquid's concentration. One minimum so stands for the liquid's many arrangements. Bound waters may come off as it relaxes, which leaves more than 12 outer ones, and those further ones are subtracted at water's own chemical potential. The solute's conformation isn't searched again among the waters, so it may keep an inner hydrogen bond that they would really open. A free ligand, or an ion with only water's ligands, usually has the mean of two or three independent searches. Any CCSD(T) value with outer waters is ωB97M-V's, plus what CCSD(T) changes in the reaction without them, in which each proton is for this counted as H₃O⁺ less H₂O. There is none if a species has another form among the waters.", "free_energies": "All methods share the terms for nuclear motion: a rigid rotor with B3LYP-D4's unscaled harmonic vibrations, from differences of its forces, with Grimme's free-rotor entropy for modes under about 100 cm⁻¹. Small imaginary wavenumbers, which waters' nearly free turns often give, count as real. The terms include the spin's multiplicity and the symmetry number, which for a complex and its clusters is that of its donors on the nearest ideal polyhedron, halved if it's chiral and its ligand isn't. A linear complex has the whole molecule's, if that is larger. Other forms, conformers and orbital degeneracy aren't counted. Solutes are at 1 mol/L, and water is the pure liquid.", "stand_ins": "So it searched again, with a closed-shell element standing in for the centre, for the forms and outer waters of [Ti(H₃SiO₄)(OH)₅]²⁻, and for the forms and outer waters of [TiO(H₃SiO₄)₂(OH)₂]²⁻. DFT relaxed both results with the real element, and the second was taken if it was clearly lower or a new form.", "energies": "Final energies are single points by PySCF, in the def2-TZVPD basis with density fitting, in SMD's continuum of water at 25 °C, with SMD18's radii for Br and I and at least 2 Å for each metal. Elements past Kr have def2's scalar-relativistic core potentials, and there is no other relativity, no spin–orbit coupling and no counterpoise correction. The second continuum is C-PCM, with 1.2 times the van der Waals radii (1.32 Å for H, and at least 2.4 Å for metals) and no surface tensions. The values in a vacuum are on the same structures. There most ions with two or more negative charges don't bind their last electrons, which only the basis holds in. CCSD(T) is a composite estimate of its basis limit in a vacuum, with ωB97M-V's solvation energy added: Hartree–Fock in quadruple zeta, MP2's correlation extrapolated from triple and quadruple zeta (both by PySCF), and Psi4's DLPNO-CCSD(T) less its local MP2 in triple zeta, with its normal cut-offs, but for a tight one on pairs and looser ones on triples. The bases are jun-cc-pV(n+d)Z for H, B to F and Al to Cl, cc-pwCVnZ for the d block, and aug-cc-pwCVnZ less its highest diffuse shell for the heavier p block, with core potentials from Cu on. The d block's outer cores and the heavier p block's d shells are correlated, and other cores are frozen. On 14 small reactions of ours, the local approximation was 0.014 eV (0.6% of their mean size) from canonical CCSD(T) on average, and at most 0.04 eV (3%), and bound every complex a little too weakly. The local approximation can err more for a metal's oxo ions than for other species. On seven such reactions it was within 0.04 eV of canonical CCSD(T) for four, and off by 1.0, 2.2 and 2.3 powers of ten for the rest, the last being for HMnO₄'s pKa with no outer waters, which it puts at −2.0 against the canonical −4.3 (about 50% off).", "water": "With outer waters, a water molecule's chemical potential is the step from (H₂O)₁₂ to (H₂O)₁₃, by the means of about 16 searches of each. Without them, it's that of one molecule in the continuum, at 55.34 mol/L.", "properties": "Charges, spins and Wiberg's bond orders are of ωB97M-V's orbitals in SMD, in intrinsic atomic orbitals that are built on the free atoms' Hartree–Fock orbitals. The frontier levels are that calculation's too, where the lowest empty one is often a diffuse state, and the dipole is about the centre of mass.", "tests": "Of 464 species that were searched again with twice the starts, 13 came out over 14 kJ/mol lower with outer waters, which is 2.5 powers of ten in a constant, and 13 as much higher. The largest fall was 25 kJ/mol. Of 925 searches of outer waters on ions that had several, 1 ended over 25 kJ/mol above their middle one, or the lower of two. Such a stray is left out, but wouldn't be noticed in a complex with a ligand, which nearly always has only one. In 189 reactions with no outer waters, ωB97M-V/def2-QZVPPD was 2.9 kJ/mol from the main method on average (4.2% of their free energies' mean size). In 189 reactions with no outer waters, ωB97M-V by Psi4 was 0.9 kJ/mol from the main method on average (1.3% of their free energies' mean size).", "runs": "The runs below include those on rival forms, whose warnings needn't apply to the forms that are used."}, "results": [{"model": "with 12 outer waters", "equation": "[Ti(H₃SiO₄)(OH)₅]²⁻ + H₄SiO₄ ⇌ [TiO(H₃SiO₄)₂(OH)₂]²⁻ + 2 H₂O", "known_error": "We found too few measured constants of this sort to check it. As a rough guide, this is the check of our binding constants. Against 553 binding constants that were measured, or follow from measured constants, ωB97M-V's values with 12 outer waters were 2.5 powers of ten off on average (50% of their mean size), with a mean error of +1.8.", "scatter": "Independent searches of one solute's outer waters scatter by about 6 kJ/mol, which here is a standard deviation of about 1.5 in the value.", "log₁₀ K of exchange": {"ωB97M-V": 1.1, "PBE0-D3(BJ)": 1.8, "r²SCAN-D4": -1.1}}, {"model": "with no outer waters", "equation": "[Ti(H₃SiO₄)(OH)₅]²⁻ + H₄SiO₄ ⇌ [TiO(H₃SiO₄)₂(OH)₂]²⁻ + 2 H₂O", "known_error": "We found too few measured constants of this sort to check it. As a rough guide, this is the check of our binding constants. Against 553 binding constants that were measured, or follow from measured constants, ωB97M-V's values with no outer waters were 9.3 powers of ten off on average (185% of their mean size), with a mean error of +9.3.", "log₁₀ K of exchange": {"ωB97M-V": 8.6, "PBE0-D3(BJ)": 9.5, "r²SCAN-D4": 7.8, "LC-ωPBE-D3(BJ)": 10.6}, "in_another_continuum": {"ωB97M-V in C-PCM": 9.2}}], "free_energy's_parts_kJ_per_mol": {"ωB97M-V energy in a vacuum": -89.5, "ωB97M-V SMD solvation": 49.0, "B3LYP-D4 nuclear motion, with spin and symmetry": -8.8, "total with no outer waters": -49.3, "ωB97M-V change to the model with outer waters": 42.8, "total with 12 outer waters": -6.5}, "species": [{"species": "[Ti(H₃SiO₄)(OH)₅]²⁻", "spin": "singlet", "coordination_number": 6, "shape": "octahedral", "opposite_each_other": ["O of H₃SiO₄ and OH", "OH and OH", "OH and OH"], "bonds_to_the_centre": [{"donor": "O of H₃SiO₄", "B3LYP-D4_lengths_Å": [1.979], "ωB97M-V_bond_orders": [0.61]}, {"donor": "OH", "B3LYP-D4_lengths_Å": [1.932, 1.959, 1.969, 2.001, 2.016], "ωB97M-V_bond_orders": [0.75, 0.67, 0.66, 0.58, 0.56]}], "ωB97M-V_charges_e": {"Ti": 1.48, "H₃SiO₄": -0.8, "OH, on average": -0.54}, "the_ligands'_movable_protons_are_on": {"O": 3}, "most_positive_proton": {"on": "O", "ωB97M-V_charge_e": 0.416, "B3LYP-D4_bond_length_Å": 0.968}, "ωB97M-V_levels_eV": {"highest filled": -9.763, "lowest empty": 0.76}, "ωB97M-V_dipole_D": 2.87, "ωB97M-V_SMD_solvation_energy_kJ_per_mol": -850.5, "CCSD_T1_diagnostic": 0.02, "B3LYP-D4_zero_point_energy_kJ_per_mol": 292.6, "symmetry_number": 4, "searched": {"relaxations by the learned potential": 1320, "constitutions ranked by DFT": 129, "forms that DFT began to relax": 38}, "other_forms": [{"form": "[TiO(H₃SiO₄)(OH)₃]²⁻", "spin": "singlet", "shape": "square pyramidal", "donors": {"O of H₃SiO₄": 1, "OH": 3, "O": 1}, "the_ligands'_movable_protons_are_on": {"O": 3}, "free_energy_above_it_with_no_outer_waters_kJ_per_mol": {"ωB97M-V": -17.9, "PBE0-D3(BJ)": -21.1, "r²SCAN-D4": -11.3, "LC-ωPBE-D3(BJ)": -27.4}}, {"form": "[TiO(H₂SiO₄)(OH)₂]²⁻", "spin": "singlet", "shape": "tetrahedral", "donors": {"O of H₂SiO₄": 1, "O": 1, "OH": 2}, "the_ligands'_movable_protons_are_on": {"O": 2}, "free_energy_above_it_with_no_outer_waters_kJ_per_mol": {"ωB97M-V": -9.0, "PBE0-D3(BJ)": -15.8, "r²SCAN-D4": 0.4, "LC-ωPBE-D3(BJ)": -22.1}}], "forms_compared_with_outer_waters": {"about": "Each is from its own search, and as DFT left it. Their free energies are by ωB97M-V and the learned potential's vibrations, and are unsure by about 10 kJ/mol. ", "forms": [{"form": "[Ti(H₃SiO₄)(OH)₅]²⁻", "spin": "singlet", "shape": "octahedral", "donors": {"O of H₃SiO₄": 1, "OH": 5}, "the_ligands'_movable_protons_are_on": {"O": 3}, "free_energy_kJ_per_mol": 0}, {"form": "[TiO(H₃SiO₄)(OH)₃]²⁻", "spin": "singlet", "shape": "square pyramidal", "donors": {"O of H₃SiO₄": 1, "OH": 3, "O": 1}, "the_ligands'_movable_protons_are_on": {"O": 3}, "free_energy_kJ_per_mol": 5}]}, "its_clusters_with_outer_waters": [{"hydrogen_bonds_given_to_the_outer_waters": 3, "hydrogen_bonds_taken_from_them": 10, "ωB97M-V_charge_on_them_e": -0.6, "B3LYP-D4_bonds_to_the_centre_Å": {"O of H₃SiO₄": [1.936], "OH": [1.911, 1.979, 1.989, 2.007, 2.016]}, "ωB97M-V_chemical_potential_less_that_with_no_outer_waters_kJ_per_mol": -45.4}]}, {"species": "H₄SiO₄", "spin": "singlet", "the_ligands'_movable_protons_are_on": {"O": 4}, "most_positive_proton": {"on": "O", "ωB97M-V_charge_e": 0.428, "B3LYP-D4_bond_length_Å": 0.969}, "ωB97M-V_most_negative_donor's_charge_e": -0.92, "ωB97M-V_levels_eV": {"highest filled": -11.719, "lowest empty": 0.585}, "ωB97M-V_dipole_D": 0.04, "ωB97M-V_SMD_solvation_energy_kJ_per_mol": -61.8, "CCSD_T1_diagnostic": 0.011, "B3LYP-D4_zero_point_energy_kJ_per_mol": 146.7, "symmetry_number": 2, "searched": {"relaxations by the learned potential": 176, "constitutions ranked by DFT": 1, "forms that DFT began to relax": 5}, "its_clusters_with_outer_waters": [{"hydrogen_bonds_given_to_the_outer_waters": 4, "hydrogen_bonds_taken_from_them": 5, "ωB97M-V_charge_on_them_e": 0.13, "ωB97M-V_chemical_potential_less_that_with_no_outer_waters_kJ_per_mol": 3.9}, {"hydrogen_bonds_given_to_the_outer_waters": 4, "hydrogen_bonds_taken_from_them": 5, "ωB97M-V_charge_on_them_e": 0.13, "ωB97M-V_chemical_potential_less_that_with_no_outer_waters_kJ_per_mol": 3.7}, {"hydrogen_bonds_given_to_the_outer_waters": 4, "hydrogen_bonds_taken_from_them": 5, "ωB97M-V_charge_on_them_e": 0.12, "ωB97M-V_chemical_potential_less_that_with_no_outer_waters_kJ_per_mol": 6.5}]}, {"species": "[TiO(H₃SiO₄)₂(OH)₂]²⁻", "spin": "singlet", "coordination_number": 5, "shape": "distorted square pyramidal", "opposite_each_other": ["O of H₃SiO₄ and OH"], "bonds_to_the_centre": [{"donor": "O of H₃SiO₄", "B3LYP-D4_lengths_Å": [2.01, 2.035], "ωB97M-V_bond_orders": [0.54, 0.48]}, {"donor": "O", "B3LYP-D4_lengths_Å": [1.688], "ωB97M-V_bond_orders": [1.66]}, {"donor": "OH", "B3LYP-D4_lengths_Å": [1.945, 1.998], "ωB97M-V_bond_orders": [0.67, 0.56]}], "ωB97M-V_charges_e": {"Ti": 1.41, "H₃SiO₄, on average": -0.75, "OH, on average": -0.54, "O": -0.83}, "the_ligands'_movable_protons_are_on": {"O": 6}, "most_positive_proton": {"on": "O", "ωB97M-V_charge_e": 0.419, "B3LYP-D4_bond_length_Å": 0.968}, "ωB97M-V_levels_eV": {"highest filled": -9.876, "lowest empty": 0.629}, "ωB97M-V_dipole_D": 7.93, "ωB97M-V_SMD_solvation_energy_kJ_per_mol": -801.7, "CCSD_T1_diagnostic": 0.0194, "B3LYP-D4_zero_point_energy_kJ_per_mol": 324.1, "symmetry_number": 1, "searched": {"relaxations by the learned potential": 616, "constitutions ranked by DFT": 64, "forms that DFT began to relax": 18}, "other_forms": [{"form": "[Ti(H₃SiO₄)₂(OH)₄]²⁻", "spin": "singlet", "shape": "octahedral", "donors": {"O of H₃SiO₄": 2, "OH": 4}, "the_ligands'_movable_protons_are_on": {"O": 6}, "free_energy_above_it_with_no_outer_waters_kJ_per_mol": {"ωB97M-V": 11.2, "PBE0-D3(BJ)": 12.1, "r²SCAN-D4": 3.3, "LC-ωPBE-D3(BJ)": 18.3}}, {"form": "[TiO(H₂SiO₄)(H₃SiO₄)(OH)]²⁻", "spin": "singlet", "shape": "tetrahedral", "donors": {"O of H₃SiO₄": 1, "O of H₂SiO₄": 1, "O": 1, "OH": 1}, "the_ligands'_movable_protons_are_on": {"O": 5}, "free_energy_above_it_with_no_outer_waters_kJ_per_mol": {"ωB97M-V": -1.1, "PBE0-D3(BJ)": -8.8, "r²SCAN-D4": -3.1, "LC-ωPBE-D3(BJ)": -6.8}}], "B3LYP-D4_harmonic_wavenumbers_cm⁻¹": "14 36 39 52 67 82 104 159 171 180 185 195 212 232 234 248 267 283 286 298 305 309 320 340 379 384 404 424 435 458 472 526 529 622 657 688 771 781 804 804 832 843 857 868 897 902 928 951 971 1031 1148 1258 2928 3370 3551 3810 3812 3817 3819 3827", "B3LYP-D4_atoms_Å": "Ti 0.000 0.000 0.000; O -1.236 -0.423 1.561; Si -1.529 0.091 3.054; O -1.561 -1.163 4.137; O -3.006 0.808 3.246; O -0.425 1.220 3.492; O -0.322 -1.902 -0.566; Si -1.780 -2.500 -0.892; O -2.521 -1.555 -2.032; O -2.648 -2.537 0.517; O -1.835 -4.000 -1.563; O 1.806 -0.137 -0.710; O -0.988 0.780 -1.125; O 0.753 1.407 1.203; H -0.828 -1.795 4.091; H -3.791 0.250 3.144; H 0.160 1.419 2.690; H -2.183 -0.636 -1.967; H -2.284 -1.819 1.095; H -1.627 -4.755 -0.994; H 1.887 -0.662 -1.519; H 1.653 1.703 1.010", "forms_compared_with_outer_waters": {"about": "Each is from its own search, and as DFT left it. Their free energies are by ωB97M-V and the learned potential's vibrations, and are unsure by about 10 kJ/mol. ", "forms": [{"form": "[TiO(H₃SiO₄)₂(OH)₂]²⁻", "spin": "singlet", "shape": "square pyramidal", "donors": {"O of H₃SiO₄": 2, "OH": 2, "O": 1}, "the_ligands'_movable_protons_are_on": {"O": 6}, "free_energy_kJ_per_mol": 0}, {"form": "[Ti(H₃SiO₄)₂(OH)₄]²⁻", "spin": "singlet", "shape": "octahedral", "donors": {"O of H₃SiO₄": 2, "OH": 4}, "the_ligands'_movable_protons_are_on": {"O": 6}, "free_energy_kJ_per_mol": 9}]}, "its_clusters_with_outer_waters": [{"hydrogen_bonds_given_to_the_outer_waters": 3, "hydrogen_bonds_taken_from_them": 8, "ωB97M-V_charge_on_them_e": -0.32, "B3LYP-D4_bonds_to_the_centre_Å": {"O of H₃SiO₄": [2.014, 2.02], "O": [1.668], "OH": [1.988, 2.0]}, "ωB97M-V_chemical_potential_less_that_with_no_outer_waters_kJ_per_mol": -15.9}], "the_first_cluster's_B3LYP-D4_atoms_Å": "Ti 0.000 0.000 0.000; O -1.516 -0.669 1.143; Si -2.091 -0.340 2.616; O -1.510 -1.442 3.708; O -3.723 -0.387 2.733; O -1.670 1.193 3.036; O -0.024 -1.833 -0.849; Si -1.202 -2.797 -1.370; O -1.766 -2.412 -2.870; O -2.417 -2.740 -0.245; O -0.744 -4.356 -1.597; O 1.979 -0.121 -0.263; O -0.670 0.987 -1.166; O 0.432 1.311 1.431; H -0.542 -1.655 3.610; H -4.218 -1.247 2.819; H -0.865 1.451 2.500; H -2.009 -1.489 -3.030; H -2.224 -1.982 0.381; H -0.469 -4.885 -0.805; H 2.220 -0.888 -0.803; H 1.132 1.001 2.029; O -0.125 -5.598 0.731; H 0.070 -6.546 0.782; H -1.034 -5.467 1.122; O -2.786 -3.800 4.012; H -2.606 -4.220 4.866; H -2.272 -2.952 3.994; O -2.595 -4.928 1.485; H -2.640 -4.568 2.399; H -2.611 -4.140 0.895; O 3.125 2.045 -1.315; H 2.725 1.209 -0.934; H 4.071 1.981 -1.119; O -5.121 1.655 3.965; H -4.459 2.325 4.190; H -4.606 0.941 3.524; O 1.112 -1.953 3.340; H 1.200 -2.509 2.514; H 1.481 -2.492 4.055; O 3.535 2.492 2.724; H 2.977 2.928 2.043; H 3.362 1.532 2.592; O 1.422 -3.293 1.046; H 0.969 -4.164 1.025; H 0.963 -2.760 0.353; O 3.087 -0.218 2.202; H 2.452 -0.766 2.709; H 2.732 -0.231 1.271; O 1.809 3.511 0.681; H 2.315 3.136 -0.075; H 1.209 2.760 0.933; O -1.340 -5.843 -3.847; H -1.121 -5.332 -3.034; H -1.097 -6.756 -3.636; O -5.064 -2.692 3.011; H -4.362 -3.208 3.476; H -5.773 -2.579 3.662"}], "run_times": ["a search by a learned potential (OrbMol-v2, with a cheap continuum), with single points by B3LYP-D4 in C-PCM water in PySCF (19 atoms): 247 s on 16 vCPUs (AMD EPYC).", "relaxation of the likeliest forms by B3LYP-D4 in C-PCM water, in PySCF, 6 runs (13 to 22 atoms): 166 to 782 s each on 8 vCPUs (AMD EPYC, Intel Xeon).", "a search by a learned potential (OrbMol-v2, with a cheap continuum), with single points and forces by B3LYP-D4 in C-PCM water in PySCF, 3 runs (22 to 28 atoms): 313 to 820 s each on 16 vCPUs (AMD EPYC).", "a search by a learned potential (OrbMol-v2, with a cheap continuum and a closed-shell stand-in for the centre), with single points by B3LYP-D4 in C-PCM water in PySCF (19 atoms): 240 s on 16 vCPUs (AMD EPYC).", "a search by a learned potential (OrbMol-v2, with a cheap continuum and a closed-shell stand-in for the centre), with single points and forces by B3LYP-D4 in C-PCM water in PySCF, 3 runs (19 to 28 atoms): 314 to 1,253 s each on 16 vCPUs (AMD EPYC).", "a search by a learned potential (OrbMol-v2, with a cheap continuum), with single points by B3LYP-D4 in C-PCM water in PySCF, 2 runs (3 to 9 atoms): 18 to 60 s each on 8 vCPUs (AMD EPYC).", "relaxation of the likeliest forms by B3LYP-D4 in C-PCM water, in PySCF, 2 runs (3 to 9 atoms): 17 to 154 s each on 4 vCPUs (AMD EPYC).", "vibrations by B3LYP-D4 in C-PCM water, in PySCF, 2 runs (3 to 9 atoms): 5 to 172 s each on 4 vCPUs (AMD EPYC).", "def2-TZVPD single points in PySCF, in four functionals in SMD water, and in ωB97M-V also in C-PCM and a vacuum, 20 runs (3 to 19 atoms): 11 to 956 s each on 4 vCPUs (AMD EPYC, Intel Xeon).", "vibrations by B3LYP-D4 in C-PCM water, in PySCF, 6 runs (13 to 25 atoms): 266 to 1,849 s each on 16 vCPUs (AMD EPYC).", "a search for forms with more bound waters by a learned potential (OrbMol-v2, with a cheap continuum), with single points by B3LYP-D4 in C-PCM water in PySCF, 2 runs (22 to 28 atoms): 69 to 144 s each on 8 vCPUs (AMD EPYC, Intel Xeon).", "a search of outer waters by a learned potential (OrbMol-v2, with a cheap continuum), 7 runs (45 to 61 atoms): 586 to 1,497 s each on 32 vCPUs (AMD EPYC, Intel Xeon).", "relaxation with outer waters by B3LYP-D4 in C-PCM water, in PySCF, 7 runs (45 to 55 atoms): 342 to 1,666 s each on 16 vCPUs (AMD EPYC, Intel Xeon).", "a search of outer waters by a learned potential (OrbMol-v2, with a cheap continuum), with a closed-shell stand-in for the centre, 4 runs (52 to 61 atoms): 996 to 1,514 s each on 32 vCPUs (AMD EPYC, Intel Xeon).", "def2-TZVPD single points in PySCF, in three functionals in SMD water, 4 runs (52 to 61 atoms): 711 to 1,246 s each on 32 vCPUs (AMD EPYC, Intel Xeon).", "vibrations with outer waters by B3LYP-D4 in C-PCM water, in PySCF, 10 runs (45 to 58 atoms): 1,294 to 3,959 s each on 32 vCPUs (AMD EPYC, Intel Xeon).", "def2-TZVPD single points in PySCF, in three functionals in SMD water, 3 runs (45 atoms): 561 to 586 s each on 16 vCPUs (AMD EPYC, Intel Xeon).", "relaxation of the likeliest forms by B3LYP-D4 in C-PCM water, in PySCF, 2 runs (28 atoms): 1,004 to 1,208 s each on 16 vCPUs (AMD EPYC).", "def2-TZVPD single points in PySCF, in four functionals in SMD water, and in ωB97M-V also in C-PCM and a vacuum, 6 runs (22 to 25 atoms): 596 to 819 s each on 8 vCPUs (AMD EPYC, Intel Xeon).", "relaxation with outer waters by B3LYP-D4 in C-PCM water, in PySCF, 4 runs (58 to 61 atoms): 1,526 to 1,826 s each on 32 vCPUs (AMD EPYC)."]}